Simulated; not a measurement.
{"formula": "ScZnGe", "space_group": "P6_3/mmc", "property": "plasma frequency and Fermi velocity", "method": {"name": "r²SCAN", "program": "The DFT code and BoltzTraP2 26.3.1", "known_error": "In our tests on 28 metals, its plasma frequencies missed the measured ones by 13% in the median and were mostly too high, most of all in the magnets Fe and FeSn, at 1.7 and 2.6 times the measured."}, "notes": ["BoltzTraP2 interpolated the bands from 10094 irreducible k-points. The sums over the Fermi surface are at 300 K, without spin–orbit coupling. The plasma frequency is Drude's, unscreened. All electrons are taken to have one mean free path λ, which isn't calculated. Correlations that make electrons heavier are left out."], "structure": {"cell": {"a": 4.103, "c": 14.551}, "sites": [["Sc", "2a", 0, 0, 0], ["Sc", "2b", 0, 0, 0.25], ["Zn", "4f", "1/3", "2/3", 0.1531], ["Ge", "4f", "1/3", "2/3", 0.6108]], "relaxed_in": "r²SCAN", "starting_structure": "a calculated one, made by putting other elements into a structure from the Materials Project or the Crystallography Open Database and relaxing it with the learned potential PET-OMat"}, "values": {"plasma_frequency_eV": 2.49, "rms_fermi_velocity_1e5_m_per_s": 4.95, "resistivity_times_mean_free_path_1e-16_ohm_m2": 40.1, "lowest_plasma_frequency_eV": 1.9, "highest_plasma_frequency_eV": 2.74, "resistivity_times_mean_free_path_along_best_axis_1e-16_ohm_m2": 33.3, "resistivity_times_mean_free_path_along_worst_axis_1e-16_ohm_m2": 68.5}, "ground_state": {"method": "r²SCAN", "program": "dft", "energy_above_hull_meV_per_atom": 0, "magnetic_order": "none"}, "notes_on_the_results": {"notes": ["The plasma frequency is 2.74 eV in the ab plane and 1.90 along c, with a root mean square of 2.49. On their own k-mesh, these sums have 0.17 states per eV and atom at the Fermi level.", "The resistivity times λ is 33.3 × 10⁻¹⁶ Ω m² in the ab plane and 68.5 along c, with a harmonic mean of 40.1."]}, "run_times": {"this_property": ["r²SCAN single point with band energies (12 atoms, 300 k-points, bands at 48 k-points): 18 s on 4 vCPUs (AMD EPYC).", "r²SCAN single point with band energies, 17 runs (12 atoms, 300 k-points): from 9 s (bands at 90 k-points) to 80 s (bands at 2,019 k-points) on 16 vCPUs (AMD EPYC), summing to 9.9 min.", "BoltzTraP2, band interpolation and Boltzmann transport, 5 runs (12 atoms): from 3 s (6 bands, 90 irreducible k-points) to 15 s (8 bands, 1,288 irreducible k-points) on 4 vCPUs (AMD EPYC), summing to 31 s.", "BoltzTraP2, band interpolation and Boltzmann transport, 2 runs (12 atoms, 8 bands): 73 s (3,630 irreducible k-points) and 11 min (10,094 irreducible k-points) on 32 vCPUs (Intel Xeon).", "Together these used 9.5 vCPU-hours."]}}